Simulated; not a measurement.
{"formula": "Sr6Ge2NS", "space_group": "P2_1/c", "property": "electric field gradients and quadrupole couplings", "method": {"name": "r²SCAN+rVV10", "program": "dft", "known_error": "In our tests on 74 crystals, none a known magnet or with a U, 83 quadrupole couplings lay typically 10% from the measured ones, but small ones can be far off, and in four salts with nearly degenerate d orbitals Fe's Mössbauer splittings were mostly 1.6 to 3 times too large."}, "notes": ["The gradients are for atoms at rest. Vzz is the tensor's principal value of largest size. A coupling is the size of eQVzz/h, for the isotope's tabulated quadrupole moment Q (Stone, IAEA, INDC(NDS)-0833, 2021). A site's number counts its element's sites in the structure's order.", "The gradients are those of the magnetic state, whose order, uneven filling of the orbitals or slight distortion can give a site a gradient or an asymmetry that the structure's symmetry forbids. Where it makes a site's atoms differ, the largest is given. An NQR line leaves out the hyperfine field of that order, which would split it."], "caution": "Some of these results are doubtful; see the notes after them.", "structure": {"cell": {"a": 7.32, "b": 7.695, "c": 12.914, "beta": 124.53}, "sites": [["Sr", "4e", 0.1302, 0.2127, 0.4522], ["Sr", "4e", 0.2438, 0.6819, 0.4537], ["Sr", "4e", 0.3255, 0.0304, 0.2344], ["Ge", "4e", 0.2322, 0.0623, 0.7491], ["N", "2a", 0, 0, 0], ["S", "2d", 0.5, 0, 0.5]], "relaxed_in": "r²SCAN+rVV10", "starting_structure": "a calculated one from the Alexandria database"}, "values": {"sites": {"Sr1": {"Vzz_1e21_V_per_m2": -10.8, "asymmetry": 0.18, "isotope": "87Sr", "quadrupole_coupling_size_MHz": 79.6, "highest_NQR_line_MHz": 13.2}, "Sr2": {"Vzz_1e21_V_per_m2": -10.0, "asymmetry": 0.06, "isotope": "87Sr", "quadrupole_coupling_size_MHz": 73.9, "highest_NQR_line_MHz": 12.3}, "Sr3": {"Vzz_1e21_V_per_m2": -11.3, "asymmetry": 0.46, "isotope": "87Sr", "quadrupole_coupling_size_MHz": 83.6, "highest_NQR_line_MHz": 13.7}, "Ge": {"Vzz_1e21_V_per_m2": -4.73, "asymmetry": 0.92, "isotope": "73Ge", "quadrupole_coupling_size_MHz": 22.4, "highest_NQR_line_MHz": 3.47}, "N": {"Vzz_1e21_V_per_m2": 0.51, "asymmetry": 0.83, "Vzz_axis": "at 56° to its shortest bond (to Sr)", "isotope": "14N", "quadrupole_coupling_size_MHz": 0.254, "highest_NQR_line_MHz": 0.243}, "S": {"Vzz_1e21_V_per_m2": 0.95, "asymmetry": 0.72, "isotope": "33S", "quadrupole_coupling_size_MHz": 1.6, "highest_NQR_line_MHz": 0.865}}}, "ground_state": {"method": "r²SCAN+rVV10", "program": "dft", "energy_above_hull_meV_per_atom": 53, "magnetic_order": "ferromagnetic", "kind_of_order_is_decided_in_this_method": false}, "notes_on_the_results": {"notes": ["By Löwdin's projections, N's p orbital along the axis of Vzz holds 1.41 electrons, and the two across it 1.42 each on average. These counts move charge from anions to cations, so they compare only between sites with like neighbours, and to about 0.03 electron. In our tests an imbalance of under 0.2 electron followed the gradient poorly.", "At Sr1, Sr2, Sr3, Ge and S, a coarser mesh of k-points may change the gradient by up to a quarter, or by 0.04 × 10²¹ V/m² where it is small.", "Where the asymmetry is near 1, Vzz's sign and axis say little.", "The remaining notes are on the crystal's structure and ground state.", "The magnetic order is undecided, since the lowest states are too close to rank with confidence. DFT often gives a metal weak moments that the real one lacks, so this one's may not be real."]}, "run_times": {"this_property": ["r²SCAN+rVV10 single point with electric field gradients, 2 runs (20 atoms, spin-polarised): 2.0 min (150 k-points) and 4.3 min (336 k-points) on 16 vCPUs (Intel Xeon).", "r²SCAN+rVV10 single point (20 atoms, 150 k-points, spin-polarised): 1.9 min on 16 vCPUs (AMD EPYC).", "Together these used 2.2 vCPU-hours."]}}